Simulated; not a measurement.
{"material": "Mg2Cu", "structure_type": "space group Fddd", "space_group": "Fddd (70)", "method": "Plane-wave PAW DFT, on a perfect, fully ordered crystal. r²SCAN, PBEsol and RPBE each relaxed it at 0 K within its space group, and searched its primitive cell for a lower electronic or magnetic state. Each keeps its own lattice. The main method is r²SCAN, whose lattice and moments any further method takes, with no such search. Spin–orbit coupling is left out unless it's named. Each film or square line is a flawless single crystal at 295 K, with the bulk's bands, and with walls that are assumed to scatter every electron diffusely. Grain boundaries, liners, surface states and confinement are left out, so the narrowest widths only show that model's limit. It's solved in the relaxation-time approximation, in which each state takes the transport time of the nearest patch of the Fermi surface in the bulk's full Boltzmann solution for scattering by phonons. A mean is over 192 evenly spread orientations, as for long grains in series.", "lab_check": "This model passed its lab check on elemental metals' films. With diffuse faces the main method differed from 16 measured rises in resistivity of thin single-crystal films, of 6 elemental metals and nearly all from one laboratory, by 39% on average (12 too low), where our limit for passing is 50%, and gave about half of the one magnet's. It differed from 12 less certain values by a factor of 1.5 on average. An earlier study of this model missed a stricter limit on more films. Lines are unchecked. No compound has a firm check.", "conventional_cell_by_method": {"r²SCAN": {"a_A": 5.2295, "b_A": 8.9489, "c_A": 18.1942}, "PBEsol": {"a_A": 5.2218, "b_A": 8.9194, "c_A": 18.1413}, "RPBE": {"a_A": 5.341, "b_A": 9.1484, "c_A": 18.5497}}, "primitive_cell_in_r²SCAN": {"vectors_A": [[0.0, 4.4744, 9.0971], [2.6148, 0.0, 9.0971], [2.6148, 4.4744, 0.0]], "fractional_sites": [["Mg", 0.9159, 0.5841, 0.9159], ["Mg", 0.5841, 0.9159, 0.5841], ["Mg", 0.3341, 0.6659, 0.3341], ["Mg", 0.6659, 0.3341, 0.6659], ["Mg", 0.1663, 0.1663, 0.3337], ["Mg", 0.3337, 0.3337, 0.1663], ["Mg", 0.0837, 0.0837, 0.9163], ["Mg", 0.9163, 0.9163, 0.0837], ["Cu", 0.8766, 0.8766, 0.6234], ["Cu", 0.6234, 0.6234, 0.8766], ["Cu", 0.3734, 0.3734, 0.6266], ["Cu", 0.6266, 0.6266, 0.3734]]}, "largest_difference_from_a_fuller_solution_on_the_Cartesian_axes_at_5_to_20_nm_percent": {"r²SCAN": 1.4, "PBEsol": 1.8, "RPBE": 1.5}, "widths_nm": [2, 3, 4, 5, 7, 10, 15, 20, 30, 50], "mean_resistivity_uohm_cm": {"r²SCAN": {"bulk": 6.42, "film": [34.1, 26.1, 21.9, 19.2, 15.9, 13.3, 11.1, 9.96, 8.77, 7.79], "line": [75.5, 53.0, 41.6, 34.7, 26.8, 20.7, 15.9, 13.5, 11.1, 9.12]}, "PBEsol": {"bulk": 5.86, "film": [31.7, 24.2, 20.2, 17.7, 14.7, 12.3, 10.2, 9.16, 8.05, 7.14], "line": [70.3, 49.3, 38.7, 32.3, 24.8, 19.2, 14.7, 12.5, 10.2, 8.38]}, "RPBE": {"bulk": 6.33, "film": [32.6, 25.0, 20.9, 18.4, 15.3, 12.8, 10.7, 9.65, 8.52, 7.6], "line": [71.3, 50.1, 39.4, 32.9, 25.4, 19.7, 15.2, 13.0, 10.7, 8.85]}}, "least_and_most_of_the_orientations_tried_in_r²SCAN_uohm_cm": {"film": {"5 nm": [13.0, 26.5], "10 nm": [9.49, 17.4], "20 nm": [7.47, 12.3]}, "line": {"5 nm": [25.2, 47.7], "10 nm": [15.5, 27.4], "20 nm": [10.3, 17.2]}}, "by_top_face_in_r²SCAN_uohm_cm": {"(001), with the current along [110]": {"film": {"5 nm": 18.1, "10 nm": 12.7, "20 nm": 9.57}, "line": {"5 nm": 29.9, "10 nm": 18.5, "20 nm": 12.5}}, "(001), with the current at right angles to [110]": {"film": {"5 nm": 16.6, "10 nm": 11.5, "20 nm": 8.58}, "line": {"5 nm": 31.4, "10 nm": 18.5, "20 nm": 11.9}}, "(100), with the current along [010]": {"film": {"5 nm": 21.8, "10 nm": 14.6, "20 nm": 10.6}, "line": {"5 nm": 37.5, "10 nm": 22.0, "20 nm": 14.1}}, "(100), with the current at right angles to [010]": {"film": {"5 nm": 22.1, "10 nm": 15.5, "20 nm": 11.6}, "line": {"5 nm": 47.4, "10 nm": 27.3, "20 nm": 17.1}}, "(010), with the current along [100]": {"film": {"5 nm": 13.0, "10 nm": 9.49, "20 nm": 7.47}, "line": {"5 nm": 25.7, "10 nm": 15.5, "20 nm": 10.3}}, "(010), with the current at right angles to [100]": {"film": {"5 nm": 23.3, "10 nm": 16.3, "20 nm": 12.1}, "line": {"5 nm": 47.5, "10 nm": 27.3, "20 nm": 17.1}}, "(110), with the current along [1-10]": {"film": {"5 nm": 16.0, "10 nm": 11.8, "20 nm": 9.27}, "line": {"5 nm": 29.9, "10 nm": 18.5, "20 nm": 12.5}}, "(110), with the current at right angles to [1-10]": {"film": {"5 nm": 24.1, "10 nm": 16.3, "20 nm": 11.9}, "line": {"5 nm": 47.7, "10 nm": 27.4, "20 nm": 17.2}}, "(101), with the current along [010]": {"film": {"5 nm": 21.8, "10 nm": 14.6, "20 nm": 10.6}, "line": {"5 nm": 37.5, "10 nm": 22.0, "20 nm": 14.1}}, "(101), with the current at right angles to [010]": {"film": {"5 nm": 22.5, "10 nm": 15.5, "20 nm": 11.5}, "line": {"5 nm": 45.3, "10 nm": 26.3, "20 nm": 16.5}}, "(011), with the current along [100]": {"film": {"5 nm": 13.7, "10 nm": 9.82, "20 nm": 7.62}, "line": {"5 nm": 25.7, "10 nm": 15.5, "20 nm": 10.3}}, "(011), with the current at right angles to [100]": {"film": {"5 nm": 20.0, "10 nm": 14.2, "20 nm": 10.8}, "line": {"5 nm": 36.8, "10 nm": 22.5, "20 nm": 15.0}}, "(111), with the current along [1-10]": {"film": {"5 nm": 16.3, "10 nm": 11.9, "20 nm": 9.32}, "line": {"5 nm": 29.8, "10 nm": 18.5, "20 nm": 12.5}}, "(111), with the current at right angles to [1-10]": {"film": {"5 nm": 22.5, "10 nm": 15.6, "20 nm": 11.6}, "line": {"5 nm": 45.7, "10 nm": 26.5, "20 nm": 16.7}}}, "mean_resistivity_of_a_10_nm_line": {"range_across_methods_as_percent_of_their_mean": 7.6, "over_copper's_in_the_same_functional": {"r²SCAN": 2.55, "PBEsol": 2.39, "RPBE": 2.27}}, "mean_resistivity_of_a_5_nm_line": {"range_across_methods_as_percent_of_their_mean": 7.4, "over_copper's_in_the_same_functional": {"r²SCAN": 2.39, "PBEsol": 2.25, "RPBE": 2.13}}, "run_times": ["r²SCAN relaxation of the crystal, with a search for lower electronic states, in the DFT code (12 atoms): 183 s on 32 vCPUs (AMD EPYC).", "PBEsol relaxation of the crystal, with a search for lower electronic states, in the DFT code (12 atoms): 389 s on 32 vCPUs (Intel Xeon).", "RPBE relaxation of the crystal, with a search for lower electronic states, in the DFT code (12 atoms): 358 s on 32 vCPUs (Intel Xeon).", "r²SCAN phonons and phonon-limited resistivity, in the DFT code (12 atoms): 4,050 s on 32 vCPUs (Intel Xeon).", "PBEsol phonons and phonon-limited resistivity, in the DFT code (12 atoms): 5,591 s on 32 vCPUs (AMD EPYC 9755).", "RPBE phonons and phonon-limited resistivity, in the DFT code (12 atoms): 3,593 s on 32 vCPUs (AMD EPYC)."]}